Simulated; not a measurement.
{"formula": "Mn2In9", "space_group": "P2_1/c", "property": "altermagnetism and spin splitting", "method": {"name": "r²SCAN", "program": "The DFT code and BoltzTraP2 26.3.1", "known_error": "Its classing of a given order agreed with a second analysis for all 137 antiferromagnets in our tests, and r²SCAN overstated the largest splitting by 40% in the one metal that we set against photoemission (Yang et al., arXiv:2405.12575)."}, "notes": ["These values belong to the calculated collinear order, which may well not be the real one, and another order would have others.", "The remaining notes are on the crystal's structure and ground state.", "r²SCAN can give a metal moments that are too large, or that the real one lacks, and can choose the wrong order."], "caution": "Some of these results are doubtful; see the notes after them.", "values": {"is_altermagnet": true, "largest_spin_moment_within_a_sphere_μB": 3.82, "wave_type": "d", "mean_splitting_in_the_top_1_eV_of_filled_states_eV": 0.075, "mean_splitting_in_the_bottom_1_eV_of_empty_states_eV": 0.077, "largest_splitting_in_those_filled_states_eV": 0.39, "largest_spin_polarisation_of_a_current_percent": 14, "is_clearly_below_other_sorts_of_order": false, "best_other_order_less_best_altermagnet_meV_per_magnetic_atom": 2.2}, "structure": {"cell": {"a": 7.148, "b": 7.136, "c": 10.281, "beta": 97.07}, "sites": [["Mn", "4e", 0.2718, 0.132, 0.8414], ["In", "2a", 0, 0, 0], ["In", "4e", 0.0748, 0.6865, 0.2237], ["In", "4e", 0.225, 0.1152, 0.5541], ["In", "4e", 0.3821, 0.7124, 0.4873], ["In", "4e", 0.3929, 0.0194, 0.2555]], "relaxed_in": "r²SCAN", "starting_structure": "a guess, made by putting other elements into a known structure and scaling its cell"}, "ground_state": {"method": "r²SCAN", "program": "dft", "energy_above_hull_meV_per_atom": 47, "magnetic_order": "antiferromagnetic"}, "notes_on_the_results": {"notes": ["In the calculated order, spins are parallel out to 4.71 Å, and opposed in all of the Mn–Mn pairs at 5.33 Å and in all at 5.41 Å. The real crystal's pattern can be another.", "It is an altermagnet, of d-wave type. No translation or inversion takes one spin's atoms to the other's, but a twofold screw rotation does. So the two spins' bands are split, with a sign that changes across two surfaces through Γ. Of the orders that were searched, the best that isn't an altermagnet lies within 4 meV per Mn of it, which is too close to rank. That compares the best order of each sort on the structure and k-points of the search's rougher runs, and so leaves out what each gains by relaxing. An order that alternates from cell to cell is no altermagnet. For each of the 7 distinct ways to double the cell, the one that is most like this order was also run, with no atom moved from this order's own relaxed structure. The lowest of those, which alternates across the (001) planes, lies 6.2 meV per Mn higher. The energy that is given for the best other order counts the lowest of the doubled cells too.", "The splittings leave out spin–orbit coupling, and are between each band and the same band of the other spin at its k-point. A mean splitting is over a mesh of 251 k-points that is skewed to keep off the planes where symmetry allows no splitting. The largest splitting found in the top 1 eV of the filled states is 0.39 eV, between −1.04 and −0.65 eV from the Fermi level, at a point near k = (0.31, 0.3, −0.29). Bands are paired in order of energy, which understates a splitting where they cross. By BoltzTraP2, at 300 K and with one relaxation time for both spins, a current is polarised by up to 14%, one way roughly along [3 3 1] and the other way roughly along [3 −3 1]. Here k is in the reciprocal axes of the conventional cell."]}, "run_times": {"this_property": ["r²SCAN single point with band energies (22 atoms, 168 k-points, bands at 125 k-points, spin-polarised): 67 s on 16 vCPUs (AMD EPYC).", "BoltzTraP2, band interpolation and Boltzmann transport for one spin (22 atoms, 13 bands, 201 irreducible k-points): 3 s on 16 vCPUs (AMD EPYC).", "r²SCAN single point, 8 runs (spin-polarised): from 24 s (22 atoms, 96 k-points) to 98 s (44 atoms, 48 k-points) on 16 vCPUs, summing to 6.9 min.", "Together these used 2.2 vCPU-hours."]}}